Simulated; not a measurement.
{"formula": "CeNCl", "space_group": "P4/nmm", "property": "orbital make-up of the electronic states", "method": {"name": "r²SCAN, with Löwdin's projections of the states", "program": "our DFT code", "known_error": "In our tests on 61 crystals, our DFT code and VASP agreed within 0.05 eV on a centre and 1 point on a share nine times in ten, but another choice of orbitals often changes a share by 10 to 60% of itself, and typically moves a centre by 0.1 eV, or by 0.3 for an early metal's d and 0.7 for a metal's p."}, "notes": ["Our DFT code projects the states on free atoms' orbitals, made orthogonal by Löwdin's method, and our own script averages over energy, so counts and shares are approximate.", "A shell's centre is the mean energy of the middle 80% of its filled states, over all its element's atoms, and its marks are the means around their 10% and 90% points. Its count includes its share of the bonds, so a formally empty shell has one too.", "What a shell has below the lowest energy that is counted, as in the 2s bands of N, O and F, is left out, so its count can be short.", "Energies are from the valence-band top, and states are counted down to −12 eV. A shell may have gaps between its marks, so its centre is a mean and needn't be a level. Weight in a distant band can pull a mark far out, and the centre too.", "The shares of the highest filled and the lowest empty state are means over any states that are degenerate with them. Those within 0.3 eV can differ, since a flatter band nearby can outweigh that state.", "The rest of the states lies in shells that aren't named, such as most elements' outer s, or in no orbital, as between the atoms. Most metals' empty p shells aren't projected on, so their neighbours' counts and shares take in part of that weight.", "The d shell of Ce is wide enough to take in part of the neighbours' states, so its weight in the filled states can be too high.", "These states are calculated without spin–orbit coupling, which would split Ce 4f.", "The remaining notes are on the crystal's structure and ground state.", "The gap in r²SCAN is typically 20 to 30% too narrow, by our tests."], "values": {"filled_shells": {"Ce 5d": {"electrons_per_atom": 1.8, "centre_eV": -2.83, "lower_mark_eV": -8.9, "upper_mark_eV": -1.0}, "Ce 4f": {"electrons_per_atom": 1.0, "centre_eV": -0.87, "lower_mark_eV": -2.3, "upper_mark_eV": -0.1}, "N 2p": {"electrons_per_atom": 3.7, "centre_eV": -1.36, "lower_mark_eV": -2.8, "upper_mark_eV": -0.3}, "Cl 3p": {"electrons_per_atom": 5.4, "centre_eV": -2.93, "lower_mark_eV": -4.1, "upper_mark_eV": -1.3}}, "shares_within_0.3_eV_of_the_valence_band_top_percent": {"N 2p": 56, "Ce 4f": 31, "Cl 3p": 5, "Ce 5d": 4, "the rest": 3}, "shares_within_0.3_eV_of_the_conduction_band_bottom_percent": {"Ce 4f": 98, "Ce 5d": 1, "Cl 3p": 1}, "shares_of_the_highest_filled_state_percent": {"N 2p": 57, "Ce 4f": 34, "Ce 5d": 4, "Cl 3p": 2, "the rest": 3}, "shares_of_the_lowest_empty_state_percent": {"Ce 4f": 94, "Ce 5d": 6}}, "structure": {"origin_choice": 2, "cell": {"a": 3.947, "c": 6.995}, "sites": [["Ce", "2c", 0.25, 0.25, 0.1642], ["N", "2a", 0.75, 0.25, 0], ["Cl", "2c", 0.25, 0.25, 0.6298]], "relaxed_in": "r²SCAN", "starting_structure": "a calculated one, made by putting other elements into a structure from the Materials Project or the Crystallography Open Database and relaxing it with the learned potential PET-OMat"}, "ground_state": {"method": "r²SCAN", "program": "our DFT code", "energy_above_hull_meV_per_atom": 0, "magnetic_order": "none"}, "run_times": {"this_property": ["Our DFT code, r²SCAN single point with density of states (6 atoms, 196 k-points, 1,568-point k-mesh for the density of states): 11 s on 4 vCPUs (AMD EPYC)."]}}